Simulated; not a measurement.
{"formula": "Y2Au4InAl3", "space_group": "P-4m2", "property": "Bader charges", "method": {"name": "r²SCAN, with Bader's analysis of the density", "program": "our DFT code", "known_error": "In our tests on over 100 crystals, our DFT code's and VASP's mean charges of an element differed by 0.01 e in the median, and by about 0.3 e at most, in perchlorates, where our DFT code's match a calculation with all the electrons."}, "notes": ["Sites are numbered by element in the order of the structure's list, and are given only where an element's atoms differ by 0.05 e or more.", "A Bader charge is not an oxidation state: in a salt it's usually smaller, and in an alloy it also counts how the atoms share the space.", "Our own script averages the atoms' charges, and gives any maximum of the density on a bond between two like atoms of a non-metal or metalloid to those atoms.", "Electrons between the atoms, as in an electride, count as an atom's unless the density has a maximum there.", "The values leave out spin–orbit coupling."], "structure": {"cell": {"a": 4.333, "c": 10.812}, "sites": [["Y", "2g", 0, 0.5, 0.2411], ["Au", "1a", 0, 0, 0], ["Au", "1b", 0.5, 0.5, 0], ["Au", "2g", 0, 0.5, 0.6491], ["In", "1c", 0.5, 0.5, 0.5], ["Al", "1d", 0, 0, 0.5], ["Al", "2g", 0, 0.5, 0.8745]], "relaxed_in": "r²SCAN", "starting_structure": "a calculated one from the Alexandria database"}, "values": {"mean_charges_e": {"Y": 1.79, "Au": -2.17, "In": 0.28, "Al": 1.6}, "charges_of_unlike_sites_e": {"Au1": -1.92, "Au2": -1.93, "Au3": -2.4, "Al1": 1.35, "Al2": 1.73}, "mean_basin_volumes_Å3": {"Y": 16.8, "Au": 30.5, "In": 20.0, "Al": 9.1}}, "ground_state": {"method": "r²SCAN", "program": "our DFT code", "energy_above_hull_meV_per_atom": 34, "magnetic_order": "none"}, "run_times": {"this_property": ["Our DFT code, r²SCAN single point with Bader charges (10 atoms, 432 k-points): 38 s on 4 vCPUs (AMD EPYC)."]}}